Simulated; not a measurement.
{"formula": "Cd4Te3S", "space_group": "Pmn2_1", "property": "point defect", "of": {"defect": "interstitial S"}, "method": {"name": "r²SCAN+rVV10 supercell at one k-point, searched from several starting structures in PBEsol, corrected for its size, and set against HSE06's band edges", "program": "VASP 6.6.1, with our DFT code for the band edges and the permittivity, and pydefect 0.10.1 for the correction"}, "notes": ["Charges from +2 to −2 were calculated, in a supercell of 48 atoms whose images lie 10.7 Å apart. There, at one mean-value k-point, away from Γ, VASP relaxed 16 defect structures with PBEsol, and then, with r²SCAN+rVV10, the best at each charge that the defect held. A relaxation stops, often at its first step in the second functional, once it is predicted to gain under 4 meV more in the first or 8 meV in the second, and that gain is counted. One that runs out of steps may have up to 50 meV left. The size correction (after Kumagai and Oba) uses a static permittivity of 9.9 to 10.5 by axis.", "The remaining notes are on the crystal's structure and ground state.", "The gap in r²SCAN+rVV10 is typically 20 to 30% too narrow, by our tests.", "With spin–orbit coupling a gap in r²SCAN+rVV10 is usually too narrow, so it needn't be nearer the real one than the gap without."], "caution": "Some of these results are doubtful; see the notes after them.", "structure": {"cell": {"a": 8.967, "b": 7.758, "c": 7.35}, "sites": [["Cd", "2a", 0, 0.1373, 0], ["Cd", "2a", 0, 0.8262, 0.4629], ["Cd", "4b", 0.2339, 0.6756, 0.0019], ["Te", "2a", 0, 0.1593, 0.6167], ["Te", "4b", 0.248, 0.3298, 0.1184], ["S", "2a", 0, 0.8284, 0.1166]], "relaxed_in": "r²SCAN+rVV10", "starting_structure": "a calculated one from the Alexandria database"}, "values": {"host_band_gap_eV": 1.64, "stable_charges": [0, -2], "further_charges_may_be_stable": true, "transition_levels": [{"charges": "0/-2", "above_valence_band_eV": 1.55, "below_conduction_band_eV": 0.09}], "formation_energy_with_fermi_level_at_valence_band_top_eV": {"0": 1.64, "-2": 4.75}, "formation_energy_with_fermi_level_in_mid_gap_eV": 1.64, "growth_for_these_energies": {"favours_the_defect": "most", "chemical_potentials_from_elements_at_0_K_eV": {"S": -0.54}, "in_equilibrium_with": ["the phases into which the crystal would decompose, in its place", "elemental Te", "solid CdS from the Materials Project", "solid CdTe from the Materials Project"]}, "opposite_growth": {"chemical_potentials_from_elements_at_0_K_eV": {"S": -1.57}, "in_equilibrium_with": ["the phases into which the crystal would decompose, in its place", "elemental Cd", "solid CdS from the Materials Project"], "adds_to_formation_energy_eV": 1.03}}, "ground_state": {"method": "r²SCAN+rVV10", "program": "our DFT code", "energy_above_hull_meV_per_atom": 14, "magnetic_order": "none"}, "notes_on_the_results": {"notes": ["Aligned by the mean electrostatic potential, HSE06's valence-band top lies 0.24 eV below r²SCAN+rVV10's, and its conduction-band bottom 0.19 eV above r²SCAN+rVV10's, whose gap is 1.21 eV with the supercell's settings. These values leave out spin–orbit coupling, which narrows the ground state's gap by 0.19 eV. Unless it is said below, a deep level stays put while those edges move, so its depth changes by that edge's shift.", "The level (0/−2) takes more than one electron at once (negative U), and there the charge −1 lies 0.12 eV higher with its hole self-trapped (and its self-interaction taken out).", "At a charge of −2, it has 5 Cd at 2.57 to 2.81 Å. At a charge of 0, it has 1 S at 2.07 Å, and one S atom has moved 1.1 Å away from it.", "These energies put the crystal 14 meV per atom above its competing phases of other formulas, which is within the functional's error, so it is taken as level with them, which narrows the chemical potentials' range or fixes them. From its element at 0 K, whatever else that would form, it costs 0.54 eV less.", "The following capture's numbers are only for information, and aren't settled, since one of its two states is never stable. At a charge of −1 the defect can capture an electron from the conduction-band bottom, which frees 0.21 eV. The atoms then move, by 11.5 amu^½ Å in mass-weighted distance, and give 0.70 eV to phonons, which is more than that, so it gives off no light. Of that relaxation, 0.12 eV is the correction for the cell's size, mostly for the ions' polarisation beyond it. The motion and its forces are only those within the cell. By the forces that set off that motion, the phonons' mean energy is 14 meV, and so the Huang–Rhys factor is 50. The two states' parabolas cross 0.09 eV up, which is the classical barrier to capture without light. Any error in HSE06's gap passes into these energies. This capture is at the level (−1/−2), 1.43 eV above the valence-band top and 0.21 eV below the conduction-band bottom. That isn't among the levels above, since the state at a charge of −1 misses being stable by 0.12 eV where it comes nearest. In that state the hole traps itself. 38% of its orbital is on one S, with 39% in all on two Te and 7% on one Cd, up to 5.6 Å away. The S's 5 bonds to Cd, of 2.57 to 2.81 Å, change by between −0.23 and +0.65 Å. The S moves 0.40 Å relative to those neighbours.", "At a charge of +1, r²SCAN+rVV10's own state would be stable. It is left out, since this method can't put a further hole's energy on the same footing as the trapped first one's, so the defect may well turn positive. That near the conduction-band bottom, and at so high a charge, (0/−2) may not lie in the gap at all, given the error of the correction for the cell's size.", "These further numbers aren't settled. A state at a charge of +1 isn't counted, since this method can't put a further, loosely held hole on the same footing as the trapped first one. If it is counted, then by r²SCAN+rVV10's own states, at +2, +1, 0, −1 and −2, without the trapped one, (+1/0) lies 0.25 eV above the valence-band top.", "With the Fermi level at the valence-band top, the formation energy is 3.31 eV at a charge of −1. By these runs that charge is never stable.", "The level (0/−2) lies inside r²SCAN's own conduction band, and would leave the gap if it moved with that edge to HSE06's. Only its likeliest places were calculated, so a lower one may have been missed. Only the nearest neighbours are listed, so longer bonds may be left out.", "The remaining notes are on the crystal's structure and ground state.", "The ground state's band edges weren't searched for again with spin–orbit coupling, so its gap with that may be too wide."], "on_the_method": {"known_error": "This sort of defect wasn't checked systematically, but donors' levels deeper than 0.1 eV were 0.4 eV from measured ones on average, and anion vacancies' 0.6 eV; formation energies were 0.5 eV off for Schottky and Frenkel pairs, nearly all in halides, and a like calculation of neutral oxygen vacancies was 0.8 eV off."}}, "run_times": {"this_property": ["Our DFT code, r²SCAN single point, 2 runs (16 atoms): 22 s (3×3×3 k-mesh) and 55 s (96 k-points) on 4 vCPUs (AMD EPYC).", "Our DFT code, r²SCAN single point with band energies (16 atoms, 3×3×3 k-mesh, bands at 57 k-points): 32 s on 16 vCPUs (AMD EPYC).", "Our DFT code, r²SCAN single point with band energies (16 atoms, 3×3×3 k-mesh, bands at 4 k-points): 27 s on 4 vCPUs (AMD EPYC).", "Our DFT code, HSE06 single point (16 atoms, 36 k-points): 2.6 min on 32 vCPUs (AMD EPYC).", "Our DFT code, r²SCAN single point with band energies (16 atoms, 54 k-points, bands at 4 k-points): 31 s on 4 vCPUs (AMD EPYC).", "Our DFT code, r²SCAN DFPT Γ-point phonons, permittivity and Born charges with their ground state (16 atoms, 54 k-points, 250-point k-mesh for the density and further k-points of its own for the field's response): 7.2 min on 16 vCPUs (AMD EPYC).", "pydefect, finite-size charge corrections, 22 runs: 2 to 3 s each on 4 vCPUs (Intel Xeon), summing to 47 s.", "Its runs, timed or not, include those on the perfect crystal, and any on an element, but not those behind its hull of competing phases."]}}